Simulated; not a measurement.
{"material": "amorphous Ti₀.₆B₀.₄O₁.₈ on GaN", "family": "amorphous insulators on GaN and silicon carbide", "design": {"channel": "GaN", "host": "Ti", "guest": "B", "share": 0.4, "nitrogen": 0}, "what": "one periodic stack of amorphous Ti₀.₆B₀.₄O₁.₈ and GaN(0001), with two interfaces", "formula": "Ga120Ti24B16H18N120O81", "method": "Quenched from the melt with the learned potential PET-MAD, and partly relaxed in r²SCAN with the channel's inner planes held. The barriers use this stack's line-up, HSE06 edges for the channel, and dielectric-dependent PBE0 edges for the vibrating glass. The channel is two mirrored halves, whose backs are capped with hydrogen and face each other across a gap.", "check_against_measurements": {"summary": "Barriers for holes were compared with 18 photoemission values from three groups, mostly of simple oxides on GaN. A change of insulator within one group's values was 0.63 eV off, against 1.03 eV for predicting no change, but among the metal oxides alone it was hardly better than predicting no change. Barriers for electrons failed the same check (1.6 eV off, no better than no change), and oxynitrides, the interface's own dipole and the other properties are unchecked.", "properties": {"barrier for holes": {"bar": "missed, with an error in a change of 0.63 eV, where 0.5 was allowed and predicting no change gives 1.03", "least_change_taken_as_resolved": "0.65 eV"}}, "failed": {"barrier for electrons": "an error in a change of 1.63 eV, against a bar of 0.50 and 1.60 for predicting no change"}}, "known_limit": "Against 12 measured cases on GaN and SiC, ten of this method's conduction edges were within about 0.8 eV, as often high as low. MgO's was about 3 eV too low, and that of an oxide of Al and Ti 1.5 eV too high. So a change in the barrier for electrons between insulators was no better than predicting none.", "caveats": ["By our own rule, a cell is partly crystallised if its cations' strongest Bragg peak is over half a perfect crystal's. Glassy ones have 0.15 to 0.4 of it, and some lie between.", "The hybrid's gaps of these glasses can miss those of real films by about 2 eV either way. Silica's is 9.9 eV against a measured 8.9 (Afanas'ev and Stesmans, 2000), and MgO's barriers on GaN are 2.3 eV for holes and 0.1 for electrons, against a measured 1.2 and 2.8 (Supardan and colleagues, 2019)."], "against_photoemission": "This very pair wasn't compared. In the check's TiO₂ on GaN, the insulator's conduction edge over the channel's valence edge is 0.53 eV above one group's measured value, and the barrier for holes is 0.34 eV above one group's measured value. This design may miss by another amount.", "quench_ps": 13.8, "partly_crystallised": false, "strongest_bragg_peak_of_the_cations": 0.22, "barriers_ev": {"electrons": 1.697, "holes": 0.787}, "r2scan_gap_at_one_k_point_ev": 2.423, "largest_force_left_ev_angstrom": 0.243, "structure_from_learned_potential": {"lattice_angstrom": [[9.567, 5.524, 0.0], [-9.567, 5.524, 0.0], [0.0, 0.0, 46.361]], "sites_fractional": [["Ga", 0.0041, 0.4971, 0.6046], ["Ga", 0.1672, 0.8297, 0.6046], ["Ga", 0.9982, 0.9923, 0.6066], ["Ga", 0.1641, 0.3341, 0.6045], ["Ga", 0.333, 0.6655, 0.6034], ["Ga", 0.3344, 0.1684, 0.6049], ["Ga", 0.4969, 0.5025, 0.6057], ["Ga", 0.6688, 0.842, 0.6041], ["Ga", 0.4955, 0.9939, 0.6067], ["Ga", 0.6657, 0.331, 0.599], ["Ga", 0.8372, 0.6697, 0.6044], ["Ga", 0.8379, 0.1647, 0.6081], ["N", 0.1659, 0.6635, 0.5902], ["N", 0.3326, 0.0009, 0.5915], ["N", 0.1642, 0.1638, 0.5927], ["N", 0.3322, 0.4985, 0.5902], ["N", 0.499, 0.8338, 0.5901], ["N", 0.5032, 0.3386, 0.5907], ["N", 0.6679, 0.67, 0.5931], ["N", 0.8408, 0.0044, 0.5909], ["N", 0.6665, 0.1626, 0.5938], ["N", 0.8341, 0.4992, 0.5921], ["N", 0.0031, 0.8319, 0.5902], ["N", 0.9959, 0.3302, 0.59], ["Ga", 0.1667, 0.6664, 0.5487], ["Ga", 0.3331, 0.9999, 0.5495], ["Ga", 0.1654, 0.1658, 0.55], ["Ga", 0.3327, 0.4996, 0.5488], ["Ga", 0.4997, 0.8334, 0.5488], ["Ga", 0.4989, 0.3341, 0.5484], ["Ga", 0.6666, 0.6674, 0.5498], ["Ga", 0.8355, 0.0016, 0.5494], ["Ga", 0.6671, 0.1639, 0.5495], ["Ga", 0.8353, 0.5014, 0.5487], ["Ga", 0.0012, 0.8343, 0.5489], ["Ga", 0.9993, 0.3325, 0.549], ["N", 0.0, 0.5, 0.5354], ["N", 0.1667, 0.8333, 0.5354], ["N", 0.0, 0.0, 0.5354], ["N", 0.1667, 0.3333, 0.5354], ["N", 0.3333, 0.6667, 0.5354], ["N", 0.3333, 0.1667, 0.5354], ["N", 0.5, 0.5, 0.5354], ["N", 0.6667, 0.8333, 0.5354], ["N", 0.5, 0.0, 0.5354], ["N", 0.6667, 0.3333, 0.5354], ["N", 0.8333, 0.6667, 0.5354], ["N", 0.8333, 0.1667, 0.5354], ["Ga", 0.0, 0.5, 0.4932], ["Ga", 0.1667, 0.8333, 0.4932], ["Ga", 0.0, 0.0, 0.4932], ["Ga", 0.1667, 0.3333, 0.4932], ["Ga", 0.3333, 0.6667, 0.4932], ["Ga", 0.3333, 0.1667, 0.4932], ["Ga", 0.5, 0.5, 0.4932], ["Ga", 0.6667, 0.8333, 0.4932], ["Ga", 0.5, 0.0, 0.4932], ["Ga", 0.6667, 0.3333, 0.4932], ["Ga", 0.8333, 0.6667, 0.4932], ["Ga", 0.8333, 0.1667, 0.4932], ["N", 0.1667, 0.6667, 0.4794], ["N", 0.3333, 1.0, 0.4794], ["N", 0.1667, 0.1667, 0.4794], ["N", 0.3333, 0.5, 0.4794], ["N", 0.5, 0.8333, 0.4794], ["N", 0.5, 0.3333, 0.4794], ["N", 0.6667, 0.6667, 0.4794], ["N", 0.8333, 1.0, 0.4794], ["N", 0.6667, 0.1667, 0.4794], ["N", 0.8333, 0.5, 0.4794], ["N", 0.0, 0.8333, 0.4794], ["N", 1.0, 0.3333, 0.4794], ["Ga", 0.1667, 0.6667, 0.4371], ["Ga", 0.3333, 1.0, 0.4371], ["Ga", 0.1667, 0.1667, 0.4371], ["Ga", 0.3333, 0.5, 0.4371], ["Ga", 0.5, 0.8333, 0.4371], ["Ga", 0.5, 0.3333, 0.4371], ["Ga", 0.6667, 0.6667, 0.4371], ["Ga", 0.8333, 1.0, 0.4371], ["Ga", 0.6667, 0.1667, 0.4371], ["Ga", 0.8333, 0.5, 0.4371], ["Ga", 0.0, 0.8333, 0.4371], ["Ga", 1.0, 0.3333, 0.4371], ["N", 0.0, 0.5, 0.4233], ["N", 0.1667, 0.8333, 0.4233], ["N", 0.0, 0.0, 0.4233], ["N", 0.1667, 0.3333, 0.4233], ["N", 0.3333, 0.6667, 0.4233], ["N", 0.3333, 0.1667, 0.4233], ["N", 0.5, 0.5, 0.4233], ["N", 0.6667, 0.8333, 0.4233], ["N", 0.5, 0.0, 0.4233], ["N", 0.6667, 0.3333, 0.4233], ["N", 0.8333, 0.6667, 0.4233], ["N", 0.8333, 0.1667, 0.4233], ["Ga", 0.0, 0.5, 0.3811], ["Ga", 0.1667, 0.8333, 0.3811], ["Ga", 0.0, 0.0, 0.3811], ["Ga", 0.1667, 0.3333, 0.3811], ["Ga", 0.3333, 0.6667, 0.3811], ["Ga", 0.3333, 0.1667, 0.3811], ["Ga", 0.5, 0.5, 0.3811], ["Ga", 0.6667, 0.8333, 0.3811], ["Ga", 0.5, 0.0, 0.3811], ["Ga", 0.6667, 0.3333, 0.3811], ["Ga", 0.8333, 0.6667, 0.3811], ["Ga", 0.8333, 0.1667, 0.3811], ["N", 0.1667, 0.6667, 0.3673], ["N", 0.3333, 1.0, 0.3673], ["N", 0.1667, 0.1667, 0.3673], ["N", 0.3333, 0.5, 0.3673], ["N", 0.5, 0.8333, 0.3673], ["N", 0.5, 0.3333, 0.3673], ["N", 0.6667, 0.6667, 0.3673], ["N", 0.8333, 1.0, 0.3673], ["N", 0.6667, 0.1667, 0.3673], ["N", 0.8333, 0.5, 0.3673], ["N", 0.0, 0.8333, 0.3673], ["N", 1.0, 0.3333, 0.3673], ["H", 0.3333, 1.0, 0.3453], ["H", 0.1667, 0.1667, 0.3453], ["H", 0.3333, 0.5, 0.3453], ["H", 0.5, 0.8333, 0.3453], ["H", 0.6667, 0.6667, 0.3453], ["H", 0.6667, 0.1667, 0.3453], ["H", 0.8333, 0.5, 0.3453], ["H", 0.0, 0.8333, 0.3453], ["H", 1.0, 0.3333, 0.3453], ["Ga", 0.0019, 0.4998, 0.0003], ["Ga", 0.1713, 0.8387, 0.9994], ["Ga", 0.9975, 0.9974, 0.0006], ["Ga", 0.1591, 0.3263, 0.9986], ["Ga", 0.329, 0.6621, 0.0037], ["Ga", 0.3302, 0.1668, 0.9996], ["Ga", 0.4989, 0.503, 0.0019], ["Ga", 0.671, 0.8369, 0.0009], ["Ga", 0.4997, 0.9993, 0.0033], ["Ga", 0.661, 0.3302, 0.9987], ["Ga", 0.8247, 0.6612, 0.9984], ["Ga", 0.8302, 0.1701, 0.0022], ["N", 0.1638, 0.6696, 0.0146], ["N", 0.3343, 0.0028, 0.0147], ["N", 0.1628, 0.1643, 0.0139], ["N", 0.3258, 0.4927, 0.0138], ["N", 0.4999, 0.8293, 0.0145], ["N", 0.497, 0.3331, 0.0137], ["N", 0.6673, 0.671, 0.0151], ["N", 0.8341, 0.0046, 0.015], ["N", 0.6633, 0.1679, 0.0149], ["N", 0.8315, 0.4963, 0.0121], ["N", 0.9976, 0.8277, 0.0121], ["N", 0.9992, 0.3341, 0.0146], ["Ga", 0.1654, 0.6673, 0.0564], ["Ga", 0.3329, 0.0005, 0.0564], ["Ga", 0.1663, 0.1667, 0.0558], ["Ga", 0.3319, 0.4978, 0.0562], ["Ga", 0.5009, 0.8328, 0.0566], ["Ga", 0.4997, 0.3326, 0.0557], ["Ga", 0.6675, 0.6677, 0.0564], ["Ga", 0.8338, 0.0007, 0.0565], ["Ga", 0.6667, 0.1677, 0.0566], ["Ga", 0.8329, 0.4994, 0.0551], ["Ga", 0.9995, 0.832, 0.0551], ["Ga", 0.0006, 0.3337, 0.0562], ["N", 0.0, 0.5, 0.0698], ["N", 0.1667, 0.8333, 0.0698], ["N", 0.0, 0.0, 0.0698], ["N", 0.1667, 0.3333, 0.0698], ["N", 0.3333, 0.6667, 0.0698], ["N", 0.3333, 0.1667, 0.0698], ["N", 0.5, 0.5, 0.0698], ["N", 0.6667, 0.8333, 0.0698], ["N", 0.5, 0.0, 0.0698], ["N", 0.6667, 0.3333, 0.0698], ["N", 0.8333, 0.6667, 0.0698], ["N", 0.8333, 0.1667, 0.0698], ["Ga", 0.0, 0.5, 0.112], ["Ga", 0.1667, 0.8333, 0.112], ["Ga", 0.0, 0.0, 0.112], ["Ga", 0.1667, 0.3333, 0.112], ["Ga", 0.3333, 0.6667, 0.112], ["Ga", 0.3333, 0.1667, 0.112], ["Ga", 0.5, 0.5, 0.112], ["Ga", 0.6667, 0.8333, 0.112], ["Ga", 0.5, 0.0, 0.112], ["Ga", 0.6667, 0.3333, 0.112], ["Ga", 0.8333, 0.6667, 0.112], ["Ga", 0.8333, 0.1667, 0.112], ["N", 0.1667, 0.6667, 0.1259], ["N", 0.3333, 1.0, 0.1259], ["N", 0.1667, 0.1667, 0.1259], ["N", 0.3333, 0.5, 0.1259], ["N", 0.5, 0.8333, 0.1259], ["N", 0.5, 0.3333, 0.1259], ["N", 0.6667, 0.6667, 0.1259], ["N", 0.8333, 1.0, 0.1259], ["N", 0.6667, 0.1667, 0.1259], ["N", 0.8333, 0.5, 0.1259], ["N", 0.0, 0.8333, 0.1259], ["N", 1.0, 0.3333, 0.1259], ["Ga", 0.1667, 0.6667, 0.1681], ["Ga", 0.3333, 1.0, 0.1681], ["Ga", 0.1667, 0.1667, 0.1681], ["Ga", 0.3333, 0.5, 0.1681], ["Ga", 0.5, 0.8333, 0.1681], ["Ga", 0.5, 0.3333, 0.1681], ["Ga", 0.6667, 0.6667, 0.1681], ["Ga", 0.8333, 1.0, 0.1681], ["Ga", 0.6667, 0.1667, 0.1681], ["Ga", 0.8333, 0.5, 0.1681], ["Ga", 0.0, 0.8333, 0.1681], ["Ga", 1.0, 0.3333, 0.1681], ["N", 0.0, 0.5, 0.1819], ["N", 0.1667, 0.8333, 0.1819], ["N", 0.0, 0.0, 0.1819], ["N", 0.1667, 0.3333, 0.1819], ["N", 0.3333, 0.6667, 0.1819], ["N", 0.3333, 0.1667, 0.1819], ["N", 0.5, 0.5, 0.1819], ["N", 0.6667, 0.8333, 0.1819], ["N", 0.5, 0.0, 0.1819], ["N", 0.6667, 0.3333, 0.1819], ["N", 0.8333, 0.6667, 0.1819], ["N", 0.8333, 0.1667, 0.1819], ["Ga", 0.0, 0.5, 0.2241], ["Ga", 0.1667, 0.8333, 0.2241], ["Ga", 0.0, 0.0, 0.2241], ["Ga", 0.1667, 0.3333, 0.2241], ["Ga", 0.3333, 0.6667, 0.2241], ["Ga", 0.3333, 0.1667, 0.2241], ["Ga", 0.5, 0.5, 0.2241], ["Ga", 0.6667, 0.8333, 0.2241], ["Ga", 0.5, 0.0, 0.2241], ["Ga", 0.6667, 0.3333, 0.2241], ["Ga", 0.8333, 0.6667, 0.2241], ["Ga", 0.8333, 0.1667, 0.2241], ["N", 0.1667, 0.6667, 0.2379], ["N", 0.3333, 1.0, 0.2379], ["N", 0.1667, 0.1667, 0.2379], ["N", 0.3333, 0.5, 0.2379], ["N", 0.5, 0.8333, 0.2379], ["N", 0.5, 0.3333, 0.2379], ["N", 0.6667, 0.6667, 0.2379], ["N", 0.8333, 1.0, 0.2379], ["N", 0.6667, 0.1667, 0.2379], ["N", 0.8333, 0.5, 0.2379], ["N", 0.0, 0.8333, 0.2379], ["N", 1.0, 0.3333, 0.2379], ["H", 0.3333, 1.0, 0.2599], ["H", 0.1667, 0.1667, 0.2599], ["H", 0.3333, 0.5, 0.2599], ["H", 0.5, 0.8333, 0.2599], ["H", 0.6667, 0.6667, 0.2599], ["H", 0.6667, 0.1667, 0.2599], ["H", 0.8333, 0.5, 0.2599], ["H", 0.0, 0.8333, 0.2599], ["H", 1.0, 0.3333, 0.2599], ["O", 0.3106, 0.5609, 0.8916], ["O", 0.2451, 0.8296, 0.7433], ["Ti", 0.602, 0.2923, 0.9219], ["O", 0.1067, 0.9456, 0.8062], ["O", 0.2163, 0.2, 0.7815], ["Ti", 0.319, 0.8594, 0.6683], ["Ti", 0.8362, 0.1594, 0.7645], ["O", 0.7171, 0.8918, 0.9613], ["O", 0.6812, 0.2115, 0.6871], ["O", 0.4655, 0.7749, 0.7532], ["Ti", 0.4909, 0.9597, 0.8807], ["O", 0.3481, 0.1109, 0.8014], ["O", 0.6072, 0.4971, 0.9213], ["O", 0.6738, 0.9872, 0.7653], ["Ti", 0.8236, 0.1767, 0.6884], ["Ti", 0.3865, 0.2025, 0.8668], ["B", 0.3364, 0.1944, 0.7808], ["B", 0.2306, 0.0349, 0.8187], ["O", 0.8056, 0.3657, 0.846], ["O", 0.8596, 0.5033, 0.6926], ["O", 0.9627, 0.7079, 0.7474], ["O", 0.0111, 0.6314, 0.8856], ["O", 0.6354, 0.3147, 0.7931], ["O", 0.2985, 0.5087, 0.8333], ["O", 0.5611, 0.3908, 0.6861], ["O", 0.6666, 0.3513, 0.7427], ["B", 0.6892, 0.8934, 0.6657], ["O", 0.5357, 0.8271, 0.8017], ["Ti", 0.9654, 0.2594, 0.9376], ["O", 0.2822, 0.9788, 0.691], ["O", 0.9851, 0.5779, 0.7863], ["O", 0.5075, 0.102, 0.8594], ["Ti", 0.317, 0.7273, 0.7305], ["O", 0.6913, 0.1193, 0.8176], ["Ti", 0.3927, 0.3369, 0.6706], ["O", 0.6238, 0.7536, 0.6726], ["O", 0.4142, 0.1928, 0.9086], ["O", 0.3704, 0.2206, 0.6423], ["O", 0.1619, 0.7901, 0.6436], ["O", 0.9813, 0.132, 0.7729], ["O", 0.1457, 0.3577, 0.6426], ["B", 0.9332, 0.6569, 0.775], ["O", 0.8588, 0.0537, 0.9272], ["Ti", 0.383, 0.4912, 0.8665], ["B", 0.2353, 0.0642, 0.7033], ["B", 0.1693, 0.4938, 0.8292], ["O", 0.3475, 0.9431, 0.9125], ["O", 0.7898, 0.7058, 0.902], ["O", 0.2981, 0.6587, 0.9642], ["O", 0.0118, 0.4846, 0.645], ["Ti", 0.3617, 0.836, 0.9402], ["O", 0.9747, 0.3482, 0.9042], ["O", 0.2864, 0.1394, 0.9613], ["Ti", 0.2514, 0.0248, 0.9316], ["Ti", 0.6716, 0.9521, 0.8256], ["O", 0.8589, 0.697, 0.7926], ["O", 0.3258, 0.8013, 0.8672], ["O", 0.9838, 0.7945, 0.6847], ["B", 0.9936, 0.4598, 0.7894], ["O", 0.8248, 0.9338, 0.82], ["O", 0.9656, 0.9717, 0.9616], ["O", 0.2753, 0.1961, 0.6954], ["O", 0.8596, 0.2014, 0.727], ["B", 0.5582, 0.8634, 0.7731], ["Ti", 0.6596, 0.0172, 0.9368], ["B", 0.6568, 0.596, 0.8984], ["Ti", 0.2054, 0.6392, 0.8821], ["O", 0.8781, 0.6839, 0.6435], ["O", 0.7549, 0.9908, 0.6866], ["O", 0.6159, 0.9255, 0.8634], ["O", 0.6859, 0.9335, 0.6382], ["O", 0.9723, 0.9373, 0.6453], ["O", 0.8884, 0.2264, 0.6462], ["O", 0.1924, 0.6625, 0.9237], ["Ti", 0.9258, 0.8469, 0.8166], ["O", 0.1528, 0.27, 0.7385], ["O", 0.6219, 0.3035, 0.9595], ["O", 0.0983, 0.5061, 0.8533], ["O", 0.5128, 0.9765, 0.9638], ["O", 0.1109, 0.2948, 0.9594], ["O", 0.8962, 0.3345, 0.7789], ["Ti", 0.6381, 0.2518, 0.8291], ["O", 0.2431, 0.0546, 0.8477], ["O", 0.1098, 0.4692, 0.8029], ["O", 0.1403, 0.0009, 0.7253], ["O", 0.4618, 0.5062, 0.6446], ["B", 0.9457, 0.8161, 0.6578], ["O", 0.3499, 0.6873, 0.6428], ["Ti", 0.9676, 0.7761, 0.8896], ["O", 0.3372, 0.4733, 0.6924], ["B", 0.8532, 0.9664, 0.95], ["O", 0.2267, 0.8734, 0.9601], ["O", 0.1405, 0.6946, 0.6957], ["O", 0.0434, 0.5004, 0.9606], ["B", 0.5827, 0.3113, 0.7665], ["O", 0.4007, 0.7728, 0.6937], ["B", 0.1172, 0.1996, 0.7641], ["Ti", 0.0979, 0.8186, 0.7219], ["O", 0.3034, 0.3103, 0.8736], ["O", 0.5213, 0.8607, 0.9184], ["O", 0.6307, 0.1297, 0.9133], ["B", 0.0253, 0.3533, 0.6537], ["O", 0.0227, 0.3439, 0.6854], ["O", 0.528, 0.3264, 0.846], ["O", 0.5159, 0.5291, 0.9635], ["O", 0.9465, 0.8064, 0.8534], ["B", 0.1689, 0.5947, 0.9497], ["Ti", 0.4374, 0.6373, 0.669], ["Ti", 0.9038, 0.4335, 0.8789], ["O", 0.5734, 0.5829, 0.8762], ["B", 0.6341, 0.552, 0.9502], ["O", 0.4435, 0.2704, 0.7623], ["Ti", 0.6895, 0.3644, 0.7038], ["Ti", 0.1695, 0.3957, 0.7129], ["O", 0.7665, 0.6156, 0.9608], ["Ti", 0.999, 0.6255, 0.6701], ["O", 0.4517, 0.9768, 0.6451], ["O", 0.0921, 0.9344, 0.9102], ["O", 0.812, 0.1951, 0.9625], ["O", 0.1945, 0.5376, 0.7344], ["O", 0.758, 0.4004, 0.901]]}, "structure_after_r2scan": {"lattice_angstrom": [[9.567, 5.524, 0.0], [-9.567, 5.524, 0.0], [0.0, 0.0, 46.361]], "sites_fractional": [["Ga", 0.0046, 0.4985, 0.6041], ["Ga", 0.1674, 0.8303, 0.6045], ["Ga", 0.9982, 0.9934, 0.6065], ["Ga", 0.1642, 0.3344, 0.6042], ["Ga", 0.3333, 0.6652, 0.6036], ["Ga", 0.333, 0.1683, 0.6052], ["Ga", 0.4966, 0.5023, 0.6068], ["Ga", 0.6684, 0.8426, 0.6046], ["Ga", 0.4952, 0.9943, 0.6074], ["Ga", 0.6664, 0.3321, 0.599], ["Ga", 0.8371, 0.6711, 0.6043], ["Ga", 0.8388, 0.1663, 0.6086], ["N", 0.1672, 0.665, 0.5901], ["N", 0.3329, 0.0017, 0.5917], ["N", 0.1637, 0.1643, 0.5924], ["N", 0.3336, 0.4989, 0.5903], ["N", 0.499, 0.8349, 0.5904], ["N", 0.5026, 0.3386, 0.5912], ["N", 0.6671, 0.6702, 0.5932], ["N", 0.84, 0.0051, 0.5912], ["N", 0.6668, 0.163, 0.5939], ["N", 0.8346, 0.5008, 0.5919], ["N", 0.0034, 0.833, 0.5901], ["N", 0.9956, 0.3308, 0.5899], ["Ga", 0.1672, 0.6667, 0.5487], ["Ga", 0.3332, 0.0, 0.5497], ["Ga", 0.1652, 0.1658, 0.55], ["Ga", 0.3331, 0.4998, 0.549], ["Ga", 0.4997, 0.8336, 0.5491], ["Ga", 0.4987, 0.3344, 0.5487], ["Ga", 0.6661, 0.6673, 0.55], ["Ga", 0.8354, 0.0017, 0.5496], ["Ga", 0.6671, 0.1635, 0.5498], ["Ga", 0.8353, 0.5017, 0.5488], ["Ga", 0.0013, 0.8345, 0.5489], ["Ga", 0.9992, 0.3324, 0.549], ["N", 0.0, 0.5, 0.5354], ["N", 0.1667, 0.8333, 0.5354], ["N", 0.0, 0.0, 0.5354], ["N", 0.1667, 0.3333, 0.5354], ["N", 0.3333, 0.6667, 0.5354], ["N", 0.3333, 0.1667, 0.5354], ["N", 0.5, 0.5, 0.5354], ["N", 0.6667, 0.8333, 0.5354], ["N", 0.5, 0.0, 0.5354], ["N", 0.6667, 0.3333, 0.5354], ["N", 0.8333, 0.6667, 0.5354], ["N", 0.8333, 0.1667, 0.5354], ["Ga", 0.0, 0.5, 0.4932], ["Ga", 0.1667, 0.8333, 0.4932], ["Ga", 0.0, 0.0, 0.4932], ["Ga", 0.1667, 0.3333, 0.4932], ["Ga", 0.3333, 0.6667, 0.4932], ["Ga", 0.3333, 0.1667, 0.4932], ["Ga", 0.5, 0.5, 0.4932], ["Ga", 0.6667, 0.8333, 0.4932], ["Ga", 0.5, 0.0, 0.4932], ["Ga", 0.6667, 0.3333, 0.4932], ["Ga", 0.8333, 0.6667, 0.4932], ["Ga", 0.8333, 0.1667, 0.4932], ["N", 0.1667, 0.6667, 0.4794], ["N", 0.3333, 1.0, 0.4794], ["N", 0.1667, 0.1667, 0.4794], ["N", 0.3333, 0.5, 0.4794], ["N", 0.5, 0.8333, 0.4794], ["N", 0.5, 0.3333, 0.4794], ["N", 0.6667, 0.6667, 0.4794], ["N", 0.8333, 1.0, 0.4794], ["N", 0.6667, 0.1667, 0.4794], ["N", 0.8333, 0.5, 0.4794], ["N", 0.0, 0.8333, 0.4794], ["N", 1.0, 0.3333, 0.4794], ["Ga", 0.1667, 0.6667, 0.4371], ["Ga", 0.3333, 1.0, 0.4371], ["Ga", 0.1667, 0.1667, 0.4371], ["Ga", 0.3333, 0.5, 0.4371], ["Ga", 0.5, 0.8333, 0.4371], ["Ga", 0.5, 0.3333, 0.4371], ["Ga", 0.6667, 0.6667, 0.4371], ["Ga", 0.8333, 1.0, 0.4371], ["Ga", 0.6667, 0.1667, 0.4371], ["Ga", 0.8333, 0.5, 0.4371], ["Ga", 0.0, 0.8333, 0.4371], ["Ga", 1.0, 0.3333, 0.4371], ["N", 0.0, 0.5, 0.4233], ["N", 0.1667, 0.8333, 0.4233], ["N", 0.0, 0.0, 0.4233], ["N", 0.1667, 0.3333, 0.4233], ["N", 0.3333, 0.6667, 0.4233], ["N", 0.3333, 0.1667, 0.4233], ["N", 0.5, 0.5, 0.4233], ["N", 0.6667, 0.8333, 0.4233], ["N", 0.5, 0.0, 0.4233], ["N", 0.6667, 0.3333, 0.4233], ["N", 0.8333, 0.6667, 0.4233], ["N", 0.8333, 0.1667, 0.4233], ["Ga", 0.0, 0.5, 0.3811], ["Ga", 0.1667, 0.8333, 0.3811], ["Ga", 0.0, 0.0, 0.3811], ["Ga", 0.1667, 0.3333, 0.3811], ["Ga", 0.3333, 0.6667, 0.3811], ["Ga", 0.3333, 0.1667, 0.3811], ["Ga", 0.5, 0.5, 0.3811], ["Ga", 0.6667, 0.8333, 0.3811], ["Ga", 0.5, 0.0, 0.3811], ["Ga", 0.6667, 0.3333, 0.3811], ["Ga", 0.8333, 0.6667, 0.3811], ["Ga", 0.8333, 0.1667, 0.3811], ["N", 0.1667, 0.6667, 0.3673], ["N", 0.3333, 1.0, 0.3673], ["N", 0.1667, 0.1667, 0.3673], ["N", 0.3333, 0.5, 0.3673], ["N", 0.5, 0.8333, 0.3673], ["N", 0.5, 0.3333, 0.3673], ["N", 0.6667, 0.6667, 0.3673], ["N", 0.8333, 1.0, 0.3673], ["N", 0.6667, 0.1667, 0.3673], ["N", 0.8333, 0.5, 0.3673], ["N", 0.0, 0.8333, 0.3673], ["N", 1.0, 0.3333, 0.3673], ["H", 0.3333, 1.0, 0.3453], ["H", 0.1667, 0.1667, 0.3453], ["H", 0.3333, 0.5, 0.3453], ["H", 0.5, 0.8333, 0.3453], ["H", 0.6667, 0.6667, 0.3453], ["H", 0.6667, 0.1667, 0.3453], ["H", 0.8333, 0.5, 0.3453], ["H", 0.0, 0.8333, 0.3453], ["H", 1.0, 0.3333, 0.3453], ["Ga", 0.0042, 0.5008, 1.0], ["Ga", 0.1737, 0.8384, 0.9988], ["Ga", 0.9993, 0.9971, 0.0006], ["Ga", 0.1609, 0.3268, 0.9987], ["Ga", 0.3312, 0.6627, 0.0037], ["Ga", 0.3318, 0.1665, 0.999], ["Ga", 0.5007, 0.503, 0.0014], ["Ga", 0.6729, 0.837, 0.0008], ["Ga", 0.5014, 0.9994, 0.0027], ["Ga", 0.6626, 0.3301, 0.9987], ["Ga", 0.8262, 0.6611, 0.9981], ["Ga", 0.8326, 0.1707, 0.0021], ["N", 0.1661, 0.6701, 0.0146], ["N", 0.3361, 0.0028, 0.0143], ["N", 0.1648, 0.1644, 0.0137], ["N", 0.328, 0.4931, 0.0138], ["N", 0.5019, 0.83, 0.0144], ["N", 0.4982, 0.3329, 0.0135], ["N", 0.6689, 0.671, 0.0149], ["N", 0.836, 0.0048, 0.0149], ["N", 0.6651, 0.1676, 0.0148], ["N", 0.8332, 0.4966, 0.0121], ["N", 0.9998, 0.8275, 0.012], ["N", 0.0011, 0.3349, 0.0145], ["Ga", 0.1656, 0.6675, 0.0563], ["Ga", 0.3331, 0.0006, 0.0561], ["Ga", 0.1666, 0.1668, 0.0557], ["Ga", 0.3322, 0.4978, 0.0561], ["Ga", 0.5011, 0.833, 0.0565], ["Ga", 0.4996, 0.3325, 0.0555], ["Ga", 0.6676, 0.6677, 0.0563], ["Ga", 0.834, 0.0008, 0.0564], ["Ga", 0.6667, 0.1676, 0.0565], ["Ga", 0.8332, 0.4994, 0.055], ["Ga", 0.9998, 0.8317, 0.055], ["Ga", 0.0008, 0.3339, 0.0562], ["N", 0.0, 0.5, 0.0698], ["N", 0.1667, 0.8333, 0.0698], ["N", 0.0, 0.0, 0.0698], ["N", 0.1667, 0.3333, 0.0698], ["N", 0.3333, 0.6667, 0.0698], ["N", 0.3333, 0.1667, 0.0698], ["N", 0.5, 0.5, 0.0698], ["N", 0.6667, 0.8333, 0.0698], ["N", 0.5, 0.0, 0.0698], ["N", 0.6667, 0.3333, 0.0698], ["N", 0.8333, 0.6667, 0.0698], ["N", 0.8333, 0.1667, 0.0698], ["Ga", 0.0, 0.5, 0.112], ["Ga", 0.1667, 0.8333, 0.112], ["Ga", 0.0, 0.0, 0.112], ["Ga", 0.1667, 0.3333, 0.112], ["Ga", 0.3333, 0.6667, 0.112], ["Ga", 0.3333, 0.1667, 0.112], ["Ga", 0.5, 0.5, 0.112], ["Ga", 0.6667, 0.8333, 0.112], ["Ga", 0.5, 0.0, 0.112], ["Ga", 0.6667, 0.3333, 0.112], ["Ga", 0.8333, 0.6667, 0.112], ["Ga", 0.8333, 0.1667, 0.112], ["N", 0.1667, 0.6667, 0.1259], ["N", 0.3333, 1.0, 0.1259], ["N", 0.1667, 0.1667, 0.1259], ["N", 0.3333, 0.5, 0.1259], ["N", 0.5, 0.8333, 0.1259], ["N", 0.5, 0.3333, 0.1259], ["N", 0.6667, 0.6667, 0.1259], ["N", 0.8333, 1.0, 0.1259], ["N", 0.6667, 0.1667, 0.1259], ["N", 0.8333, 0.5, 0.1259], ["N", 0.0, 0.8333, 0.1259], ["N", 1.0, 0.3333, 0.1259], ["Ga", 0.1667, 0.6667, 0.1681], ["Ga", 0.3333, 1.0, 0.1681], ["Ga", 0.1667, 0.1667, 0.1681], ["Ga", 0.3333, 0.5, 0.1681], ["Ga", 0.5, 0.8333, 0.1681], ["Ga", 0.5, 0.3333, 0.1681], ["Ga", 0.6667, 0.6667, 0.1681], ["Ga", 0.8333, 1.0, 0.1681], ["Ga", 0.6667, 0.1667, 0.1681], ["Ga", 0.8333, 0.5, 0.1681], ["Ga", 0.0, 0.8333, 0.1681], ["Ga", 1.0, 0.3333, 0.1681], ["N", 0.0, 0.5, 0.1819], ["N", 0.1667, 0.8333, 0.1819], ["N", 0.0, 0.0, 0.1819], ["N", 0.1667, 0.3333, 0.1819], ["N", 0.3333, 0.6667, 0.1819], ["N", 0.3333, 0.1667, 0.1819], ["N", 0.5, 0.5, 0.1819], ["N", 0.6667, 0.8333, 0.1819], ["N", 0.5, 0.0, 0.1819], ["N", 0.6667, 0.3333, 0.1819], ["N", 0.8333, 0.6667, 0.1819], ["N", 0.8333, 0.1667, 0.1819], ["Ga", 0.0, 0.5, 0.2241], ["Ga", 0.1667, 0.8333, 0.2241], ["Ga", 0.0, 0.0, 0.2241], ["Ga", 0.1667, 0.3333, 0.2241], ["Ga", 0.3333, 0.6667, 0.2241], ["Ga", 0.3333, 0.1667, 0.2241], ["Ga", 0.5, 0.5, 0.2241], ["Ga", 0.6667, 0.8333, 0.2241], ["Ga", 0.5, 0.0, 0.2241], ["Ga", 0.6667, 0.3333, 0.2241], ["Ga", 0.8333, 0.6667, 0.2241], ["Ga", 0.8333, 0.1667, 0.2241], ["N", 0.1667, 0.6667, 0.2379], ["N", 0.3333, 1.0, 0.2379], ["N", 0.1667, 0.1667, 0.2379], ["N", 0.3333, 0.5, 0.2379], ["N", 0.5, 0.8333, 0.2379], ["N", 0.5, 0.3333, 0.2379], ["N", 0.6667, 0.6667, 0.2379], ["N", 0.8333, 1.0, 0.2379], ["N", 0.6667, 0.1667, 0.2379], ["N", 0.8333, 0.5, 0.2379], ["N", 0.0, 0.8333, 0.2379], ["N", 1.0, 0.3333, 0.2379], ["H", 0.3333, 1.0, 0.2599], ["H", 0.1667, 0.1667, 0.2599], ["H", 0.3333, 0.5, 0.2599], ["H", 0.5, 0.8333, 0.2599], ["H", 0.6667, 0.6667, 0.2599], ["H", 0.6667, 0.1667, 0.2599], ["H", 0.8333, 0.5, 0.2599], ["H", 0.0, 0.8333, 0.2599], ["H", 1.0, 0.3333, 0.2599], ["O", 0.3156, 0.544, 0.8912], ["O", 0.2477, 0.8318, 0.7423], ["Ti", 0.6068, 0.289, 0.9219], ["O", 0.1234, 0.9294, 0.8041], ["O", 0.2506, 0.2006, 0.786], ["Ti", 0.3142, 0.8682, 0.6692], ["Ti", 0.8779, 0.158, 0.7619], ["O", 0.7187, 0.8878, 0.9613], ["O", 0.708, 0.2129, 0.6964], ["O", 0.4832, 0.7954, 0.7501], ["Ti", 0.4958, 0.9424, 0.8796], ["O", 0.3689, 0.0883, 0.8003], ["O", 0.6106, 0.4949, 0.921], ["O", 0.7061, 0.9958, 0.762], ["Ti", 0.8495, 0.1828, 0.689], ["Ti", 0.3952, 0.1895, 0.8656], ["B", 0.3636, 0.184, 0.7822], ["B", 0.2471, 0.0181, 0.8171], ["O", 0.8117, 0.3555, 0.8464], ["O", 0.8464, 0.5043, 0.6892], ["O", 0.9637, 0.7006, 0.7472], ["O", 0.0191, 0.624, 0.8853], ["O", 0.6581, 0.3098, 0.7934], ["O", 0.3056, 0.4999, 0.833], ["O", 0.5399, 0.3563, 0.6892], ["O", 0.6948, 0.3799, 0.7444], ["B", 0.6913, 0.8923, 0.6669], ["O", 0.5619, 0.8325, 0.798], ["Ti", 0.9699, 0.2516, 0.9373], ["O", 0.274, 0.9884, 0.6906], ["O", 0.9953, 0.5667, 0.784], ["O", 0.5173, 0.0914, 0.8596], ["Ti", 0.3213, 0.7303, 0.7305], ["O", 0.7065, 0.1094, 0.8185], ["Ti", 0.3829, 0.3314, 0.6717], ["O", 0.618, 0.7547, 0.6754], ["O", 0.4223, 0.1866, 0.9081], ["O", 0.3602, 0.2187, 0.6426], ["O", 0.1613, 0.7936, 0.6435], ["O", 0.0195, 0.1393, 0.7758], ["O", 0.1492, 0.3638, 0.6419], ["B", 0.9398, 0.6454, 0.7745], ["O", 0.8606, 0.0477, 0.9267], ["Ti", 0.3902, 0.4775, 0.8657], ["B", 0.2181, 0.0663, 0.7032], ["B", 0.176, 0.4842, 0.8287], ["O", 0.3523, 0.9356, 0.9115], ["O", 0.7983, 0.6966, 0.9004], ["O", 0.303, 0.6567, 0.9641], ["O", 0.0138, 0.4902, 0.6441], ["Ti", 0.3676, 0.8318, 0.9397], ["O", 0.9805, 0.3457, 0.9044], ["O", 0.2898, 0.1344, 0.9606], ["Ti", 0.2584, 0.0204, 0.9309], ["Ti", 0.6877, 0.9428, 0.825], ["O", 0.8683, 0.6827, 0.7936], ["O", 0.3328, 0.7867, 0.8662], ["O", 0.9811, 0.7987, 0.6848], ["B", 0.0047, 0.4499, 0.7875], ["O", 0.8432, 0.9279, 0.8188], ["O", 0.9681, 0.9702, 0.9616], ["O", 0.2397, 0.1924, 0.6942], ["O", 0.9441, 0.2111, 0.7252], ["B", 0.5841, 0.8756, 0.7697], ["Ti", 0.6652, 0.0173, 0.9367], ["B", 0.664, 0.5881, 0.8973], ["Ti", 0.2128, 0.6249, 0.8818], ["O", 0.8787, 0.6888, 0.6432], ["O", 0.7717, 0.9956, 0.6861], ["O", 0.6205, 0.9084, 0.8623], ["O", 0.6846, 0.9283, 0.6391], ["O", 0.9733, 0.942, 0.6451], ["O", 0.8908, 0.2307, 0.6468], ["O", 0.2015, 0.6558, 0.9229], ["Ti", 0.9427, 0.839, 0.8157], ["O", 0.2051, 0.3052, 0.7462], ["O", 0.6246, 0.3009, 0.9597], ["O", 0.1046, 0.4976, 0.8525], ["O", 0.5161, 0.9751, 0.9633], ["O", 0.1158, 0.296, 0.9594], ["O", 0.9098, 0.3243, 0.7758], ["Ti", 0.6474, 0.2374, 0.829], ["O", 0.2549, 0.042, 0.8459], ["O", 0.1168, 0.4573, 0.8023], ["O", 0.1339, 0.0007, 0.7267], ["O", 0.4661, 0.5055, 0.6461], ["B", 0.9453, 0.8211, 0.6578], ["O", 0.3508, 0.6836, 0.6427], ["Ti", 0.9773, 0.7691, 0.8893], ["O", 0.3306, 0.4688, 0.6928], ["B", 0.8543, 0.9615, 0.95], ["O", 0.2307, 0.8682, 0.9595], ["O", 0.1334, 0.6973, 0.6954], ["O", 0.0471, 0.5043, 0.9605], ["B", 0.6071, 0.3157, 0.7672], ["O", 0.3925, 0.7765, 0.6933], ["B", 0.1593, 0.2157, 0.7687], ["Ti", 0.0953, 0.8185, 0.7221], ["O", 0.3104, 0.2965, 0.8725], ["O", 0.5279, 0.8583, 0.9179], ["O", 0.6416, 0.1317, 0.9135], ["B", 0.0323, 0.3641, 0.6535], ["O", 0.033, 0.3606, 0.6845], ["O", 0.5316, 0.3114, 0.8438], ["O", 0.5183, 0.5268, 0.963], ["O", 0.9656, 0.8039, 0.8528], ["B", 0.1738, 0.5929, 0.9496], ["Ti", 0.4323, 0.6336, 0.6698], ["Ti", 0.9074, 0.4276, 0.8793], ["O", 0.5823, 0.5709, 0.8744], ["B", 0.6371, 0.5509, 0.9497], ["O", 0.466, 0.2591, 0.7626], ["Ti", 0.6919, 0.3652, 0.7055], ["Ti", 0.1645, 0.3828, 0.7161], ["O", 0.7696, 0.617, 0.9604], ["Ti", 0.9963, 0.6288, 0.669], ["O", 0.4502, 0.9797, 0.6458], ["O", 0.0986, 0.929, 0.9099], ["O", 0.8179, 0.1914, 0.9622], ["O", 0.1965, 0.5382, 0.7334], ["O", 0.7609, 0.4001, 0.9004]]}, "definitions": "The barrier for holes is the channel's valence edge less the insulator's, and that for electrons is the insulator's conduction edge less the channel's. By our own rule, the glass's valence edge passes over one filled level for every 20 anions, which in oxides usually puts it 0.2 to 0.7 eV under the highest, and with nitrogen can put it further. Its conduction edge passes over up to as many empty levels that are spread over fewer than ten atoms.", "run_times": ["r²SCAN and HSE06 on the channel's crystal (4 atoms): 11 s on 16 vCPUs (Intel Xeon).", "melt, quench and vibrations of the glass with PET-MAD, 6 runs (112 atoms): 1,179 to 2,327 s each on 4 vCPUs (AMD EPYC, Intel Xeon).", "r²SCAN relaxation of the glass in the DFT code, 6 runs (112 atoms): 218 to 705 s each on 16 vCPUs (AMD EPYC, Intel Xeon).", "levels of the glass in the DFT code, once with HSE06 and twice with dielectric-dependent PBE0, 6 runs (112 atoms): 315 to 599 s each on 16 vCPUs (AMD EPYC).", "melt and quench of the insulator on the channel with PET-MAD, 10 runs (289 atoms): 810 to 5,289 s each on 16 vCPUs (AMD EPYC, Intel Xeon).", "r²SCAN relaxation of the stack in the DFT code, 10 runs (379 atoms): 434 to 1,905 s each on 16 vCPUs (Intel Xeon)."]}